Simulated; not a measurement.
{"material": "amorphous SiO₂/largely crystalline HfO₂ with an oxide layer of 75% Ti and 25% Ce", "family": "dipole layers between amorphous silica and largely crystalline hafnia", "design": {"dopant": "Ti", "codopant": "Ce", "share": 25}, "added_cations_1e14_per_cm2": {"Ce": 1.81, "Ti": 5.44}, "method": "Learned potentials made this structure. NEP89 quenched the two films, and PET-MAD relaxed them, and then, with every mass set to 25 u, melted the middle of the stack at 5000 K, held it at 3200 K for 4.5 ps, cooled it to 1400 K in 9 ps and then to 100 K, and relaxed it. r²SCAN at 500 eV (PAW, Γ point, dipole correction) then relaxed it for up to 12 steps, towards 0.12 eV/Å. Atoms tagged 0 stayed where the potentials put them, and those tagged 2 moved as one body. The undoped stacks' and crystalline oxides' values were calculated beforehand in the DFT code, with the same PAW files. A threshold shift is the vacuum step of a blank, which is the same stack with a layer of HfO₂, less this stack's.", "check_against_measurements": "This method missed its check: for six elements, differences between mean shifts were 0.32 V off, where 0.25 was allowed and predicting no change gives 0.44. That supports a large change's direction, and not its size. The other quantities are unchecked. No measured shift was compared for Ce. Measured with Ti alone, in other stacks: about +0.25 V for 1 nm of its oxide (Maeng et al., Applied Physics Letters 96, 082905, 2010).", "limits": "There is no silicon channel, gate metal or fixed charge, and the layer was put at the interface by hand. The potentials have no explicit long-range electrostatics. PET-MAD's energies favour large dipoles more than r²SCAN's do, so it probably exaggerates differences between layers. The slab's free faces can set its gap. The melt's height is fixed by an assumed volume for each oxide, which the added thickness mostly repeats.", "note": "This is one small glass. Its step scatters from glass to glass by 0.6 to 1.2 V, depending on the layer, so only the mean of many is a prediction. A state's shares are as the DFT code divides it among the atoms, and another division would give other shares.", "zero_of_the_shifts": "The blank only adds HfO₂ to HfO₂, which should shift nothing, yet its vacuum step lies 0.26 ± 0.05 V from that of the stack with no layer, for an unknown cause. So the zero of these shifts is unsure by about that much, and those from the blank were mostly more negative than the measured ones.", "threshold_shift_of_all_cells_V": {"mean": -0.278, "standard_error": 0.061, "cells": 122, "mean_from_the_stack_with_no_layer": -0.015}, "r2SCAN": {"vacuum_step_hafnia_less_silica_eV": -0.717, "slab_gap_eV": 1.697, "highest_filled_state_shares": {"O": 0.95, "Si": 0.0, "Hf": 0.05, "Ce": 0.0, "Ti": 0.0}, "lowest_empty_state_shares": {"O": 0.04, "Si": 0.0, "Hf": 0.0, "Ce": 0.96, "Ti": 0.0}, "threshold_shift_V": -0.653, "largest_force_left_eV_per_angstrom": 0.083, "dopants": {"Ce": {"effective_coordination_number": 5.14, "oxygen_bond_angstrom": 2.245, "share_of_its_oxygens_on_Si": 0.46, "share_of_its_oxygens_on_Hf": 0.54}, "Ti": {"effective_coordination_number": 4.3, "oxygen_bond_angstrom": 1.857, "share_of_its_oxygens_on_Si": 0.35, "share_of_its_oxygens_on_Hf": 0.48}}, "Si_O_Si_bridges": 41, "oxygens_on_one_Si": 14, "O_O_bonds": 0}, "structure_from_the_learned_potentials": {"cell_angstrom": [10.5, 10.5, 29.0], "elements": "O O Si O O O O Si Si O O Si O O O Si O O Si Si Si O O Si O O O Si O O Si Si O O O O O Si Si O O O Si Si O O Si O O Si O O O O O O O O O Si O Si Si O O O O Si Si O O Si Hf O O O Hf Hf O O O Hf O Hf O Hf Hf O O Hf Hf O O O O Hf O O O O Hf Hf O Hf Hf O O O O O O O O O Hf Hf Hf Hf O O O O O Hf O O Hf O O O O Hf O O O Hf Hf O O O Hf O O O Ce Ti O Ti O O O O Ti O O O O O O O Ce O O O Ti Ti O Ti", "tags": "100010111010110001101101111100110011101101010001000101011110010100001000112212121111212222222122211212122112112211121222122111111112122211221221111111111111111111111111", "positions_angstrom": [[9.048, 2.59, 10.594], [0.514, 7.755, 7.973], [7.578, 5.099, 6.011], [5.448, 2.96, 7.365], [7.391, 0.704, 10.398], [6.96, 9.418, 5.794], [8.51, 7.412, 11.718], [7.473, 9.788, 14.151], [3.298, 0.173, 9.465], [1.35, 4.02, 5.427], [0.474, 7.402, 12.04], [0.034, 3.964, 6.411], [9.812, 0.162, 11.227], [10.259, 5.041, 11.566], [3.249, 5.728, 5.657], [6.077, 6.374, 8.265], [7.47, 6.648, 5.437], [9.759, 6.56, 9.607], [8.96, 1.045, 10.131], [3.808, 7.034, 6.421], [4.703, 3.415, 11.302], [6.11, 2.691, 11.536], [5.039, 7.69, 5.592], [2.111, 2.028, 11.475], [0.14, 2.5, 15.451], [4.756, 10.096, 9.945], [6.933, 8.779, 10.08], [6.138, 5.808, 11.384], [6.71, 7.757, 7.698], [0.316, 5.029, 7.603], [6.361, 10.227, 9.612], [0.98, 7.835, 13.528], [4.504, 6.445, 7.795], [2.979, 3.756, 7.498], [7.112, 9.522, 12.594], [0.832, 9.468, 13.444], [6.361, 0.345, 14.693], [4.164, 3.02, 8.322], [9.812, 6.596, 11.229], [5.983, 7.256, 12.048], [4.05, 3.232, 5.174], [1.647, 5.733, 9.744], [5.555, 2.891, 5.759], [7.167, 8.281, 11.602], [9.461, 0.794, 8.605], [3.743, 1.508, 8.731], [9.966, 0.881, 7.076], [2.326, 0.62, 10.701], [0.534, 10.145, 6.763], [2.902, 4.169, 5.907], [2.411, 9.718, 8.502], [6.094, 6.046, 9.806], [6.595, 4.036, 5.247], [4.886, 4.922, 11.95], [0.008, 2.388, 6.799], [8.009, 2.701, 13.479], [1.132, 1.774, 12.789], [2.292, 5.028, 12.38], [2.534, 7.512, 13.693], [0.559, 6.25, 8.614], [9.084, 4.483, 5.845], [6.306, 7.557, 15.738], [1.488, 8.949, 7.417], [4.436, 3.734, 9.74], [8.576, 0.774, 6.265], [6.12, 1.372, 5.584], [6.996, 5.216, 7.546], [7.029, 0.372, 6.52], [1.346, 4.805, 11.117], [2.605, 8.134, 6.531], [6.599, 0.377, 8.144], [6.583, 7.89, 6.074], [6.55, 2.42, 14.898], [5.553, 9.275, 19.967], [6.612, 5.555, 23.818], [1.693, 0.307, 22.012], [4.412, 3.732, 19.72], [2.804, 9.054, 22.294], [0.258, 2.052, 19.401], [9.47, 3.805, 21.813], [8.299, 2.118, 20.161], [2.231, 5.562, 18.187], [5.51, 4.185, 14.927], [9.877, 3.783, 19.801], [4.17, 2.057, 23.782], [2.192, 8.879, 18.288], [0.218, 0.303, 23.399], [4.223, 0.307, 21.818], [9.419, 2.056, 23.773], [2.807, 2.056, 22.302], [8.054, 5.554, 22.29], [9.417, 5.559, 23.769], [6.614, 9.05, 23.818], [2.922, 3.613, 14.957], [1.361, 2.055, 23.826], [5.469, 0.301, 23.403], [4.221, 3.804, 21.818], [0.361, 9.209, 19.268], [3.055, 9.075, 20.179], [6.94, 3.802, 22.011], [4.761, 7.281, 19.848], [5.468, 7.302, 23.396], [5.92, 8.763, 16.796], [5.468, 3.803, 23.404], [8.056, 2.054, 22.296], [8.453, 5.616, 20.119], [3.462, 5.556, 16.35], [1.691, 3.805, 22.012], [3.109, 5.467, 20.125], [4.865, 2.033, 16.084], [9.468, 7.303, 21.807], [6.94, 0.303, 22.008], [0.512, 5.467, 19.612], [5.653, 5.393, 19.854], [7.116, 2.105, 18.422], [0.216, 3.804, 23.401], [6.946, 9.311, 18.539], [2.804, 5.556, 22.296], [1.36, 5.557, 23.82], [9.472, 0.308, 21.811], [1.484, 3.23, 10.604], [4.218, 7.302, 21.812], [6.613, 2.051, 23.822], [4.33, 0.482, 19.719], [5.812, 0.496, 18.088], [3.148, 2.082, 20.266], [9.733, 0.362, 19.711], [5.669, 2.135, 19.888], [5.882, 3.821, 17.89], [3.228, 3.75, 18.062], [3.131, 0.198, 18.133], [0.215, 7.304, 23.393], [8.431, 8.973, 20.08], [1.687, 7.305, 22.001], [4.17, 9.052, 23.768], [8.054, 9.053, 22.288], [7.139, 5.531, 18.354], [8.932, 0.024, 14.102], [6.938, 7.304, 22.001], [1.362, 9.051, 23.818], [9.846, 7.231, 19.562], [9.42, 9.055, 23.764], [4.169, 5.557, 23.774], [3.449, 7.253, 18.362], [4.21, 10.369, 16.131], [1.764, 2.322, 14.617], [7.838, 2.461, 16.348], [10.303, 0.286, 12.964], [0.179, 7.241, 14.833], [6.696, 6.217, 16.521], [8.378, 0.366, 18.234], [2.544, 0.864, 15.057], [4.342, 3.867, 16.401], [0.92, 7.22, 17.735], [8.931, 6.858, 17.804], [7.538, 8.359, 14.932], [8.647, 3.849, 18.182], [5.114, 7.291, 14.694], [2.824, 8.933, 16.368], [0.521, 4.79, 17.003], [3.682, 5.826, 14.062], [7.49, 5.019, 11.74], [6.559, 7.368, 18.882], [3.577, 2.503, 12.015], [9.508, 3.596, 16.351], [10.182, 6.38, 16.392], [9.048, 5.08, 15.551], [7.841, 3.247, 11.816]]}, "structure_after_r2SCAN": {"cell_angstrom": [10.5, 10.5, 29.0], "elements": "O O Si O O O O Si Si O O Si O O O Si O O Si Si Si O O Si O O O Si O O Si Si O O O O O Si Si O O O Si Si O O Si O O Si O O O O O O O O O Si O Si Si O O O O Si Si O O Si Hf O O O Hf Hf O O O Hf O Hf O Hf Hf O O Hf Hf O O O O Hf O O O O Hf Hf O Hf Hf O O O O O O O O O Hf Hf Hf Hf O O O O O Hf O O Hf O O O O Hf O O O Hf Hf O O O Hf O O O Ce Ti O Ti O O O O Ti O O O O O O O Ce O O O Ti Ti O Ti", "tags": "100010111010110001101101111100110011101101010001000101011110010100001000112212121111212222222122211212122112112211121222122111111112122211221221111111111111111111111111", "positions_angstrom": [[9.111, 2.659, 10.487], [0.514, 7.755, 7.973], [7.578, 5.099, 6.011], [5.448, 2.96, 7.365], [7.406, 0.77, 10.387], [6.96, 9.418, 5.794], [8.645, 7.524, 11.752], [7.701, 9.999, 14.107], [3.318, 0.163, 9.462], [1.35, 4.02, 5.427], [0.618, 7.472, 11.937], [0.034, 3.964, 6.411], [9.865, 0.239, 11.194], [10.35, 5.096, 11.576], [3.249, 5.728, 5.657], [6.077, 6.374, 8.265], [7.47, 6.648, 5.437], [9.762, 6.55, 9.611], [8.978, 1.096, 10.116], [3.808, 7.034, 6.421], [4.814, 3.486, 11.289], [6.242, 2.812, 11.546], [5.039, 7.69, 5.592], [2.219, 2.105, 11.413], [0.506, 2.799, 15.373], [4.784, 10.095, 9.933], [7.003, 8.824, 10.11], [6.227, 5.892, 11.375], [6.71, 7.757, 7.698], [0.316, 5.029, 7.603], [6.396, 10.25, 9.624], [1.265, 7.965, 13.347], [4.504, 6.445, 7.795], [2.979, 3.756, 7.498], [7.243, 9.634, 12.596], [1.046, 9.587, 13.29], [6.637, 0.605, 14.641], [4.164, 3.02, 8.322], [9.899, 6.651, 11.229], [6.101, 7.322, 12.085], [4.05, 3.232, 5.174], [1.684, 5.786, 9.722], [5.555, 2.891, 5.759], [7.284, 8.363, 11.64], [9.461, 0.794, 8.605], [3.743, 1.508, 8.731], [9.966, 0.881, 7.076], [2.377, 0.655, 10.705], [0.534, 10.145, 6.763], [2.902, 4.169, 5.907], [2.411, 9.718, 8.502], [6.092, 6.116, 9.81], [6.595, 4.036, 5.247], [4.985, 4.994, 11.938], [0.008, 2.388, 6.799], [8.262, 2.877, 13.394], [1.251, 1.921, 12.729], [2.382, 5.05, 12.38], [2.844, 7.701, 13.341], [0.559, 6.25, 8.614], [9.084, 4.483, 5.845], [6.548, 7.847, 15.738], [1.488, 8.949, 7.417], [4.502, 3.746, 9.722], [8.576, 0.774, 6.265], [6.12, 1.372, 5.584], [6.996, 5.216, 7.546], [7.029, 0.372, 6.52], [1.443, 4.862, 11.112], [2.605, 8.134, 6.531], [6.599, 0.377, 8.144], [6.583, 7.89, 6.074], [6.87, 2.687, 14.874], [6.056, 9.604, 19.903], [7.146, 5.868, 23.737], [2.227, 0.62, 21.931], [4.887, 4.04, 19.638], [3.338, 9.367, 22.213], [0.726, 2.382, 19.265], [10.004, 4.118, 21.732], [8.805, 2.425, 20.094], [2.646, 5.874, 18.159], [5.87, 4.457, 14.882], [10.331, 4.097, 19.707], [4.704, 2.37, 23.701], [2.616, 9.177, 18.23], [0.752, 0.617, 23.318], [4.757, 0.621, 21.737], [9.953, 2.37, 23.692], [3.341, 2.37, 22.222], [8.588, 5.867, 22.209], [9.951, 5.873, 23.688], [7.148, 9.363, 23.738], [3.273, 3.892, 14.892], [1.895, 2.368, 23.745], [6.003, 0.614, 23.322], [4.755, 4.117, 21.738], [0.836, 9.542, 19.214], [3.572, 9.356, 20.093], [7.474, 4.116, 21.93], [5.211, 7.625, 19.753], [6.002, 7.615, 23.315], [6.206, 9.066, 16.795], [6.002, 4.116, 23.323], [8.59, 2.367, 22.215], [8.922, 5.926, 20.035], [3.773, 5.837, 16.257], [2.225, 4.118, 21.932], [3.581, 5.781, 20.048], [5.16, 2.315, 16.014], [10.002, 7.617, 21.726], [7.474, 0.616, 21.928], [0.97, 5.776, 19.56], [6.104, 5.718, 19.77], [7.57, 2.407, 18.377], [0.75, 4.118, 23.321], [7.399, 9.628, 18.452], [3.338, 5.87, 22.215], [1.894, 5.87, 23.739], [10.006, 0.622, 21.73], [1.602, 3.3, 10.533], [4.752, 7.615, 21.731], [7.147, 2.364, 23.741], [4.825, 0.791, 19.628], [6.285, 0.829, 18.01], [3.642, 2.384, 20.169], [10.21, 0.701, 19.624], [6.163, 2.449, 19.856], [6.282, 4.087, 17.832], [3.64, 4.068, 18.008], [3.614, 0.453, 18.04], [0.749, 7.617, 23.313], [8.912, 9.274, 19.984], [2.221, 7.618, 21.921], [4.704, 9.366, 23.688], [8.588, 9.367, 22.207], [7.55, 5.836, 18.281], [9.163, 0.213, 14.04], [7.472, 7.617, 21.92], [1.896, 9.365, 23.738], [10.282, 7.553, 19.486], [9.954, 9.368, 23.683], [4.703, 5.87, 23.693], [3.879, 7.553, 18.26], [4.508, 10.623, 15.994], [2.082, 2.636, 14.454], [8.209, 2.748, 16.272], [10.506, 0.418, 12.873], [0.628, 7.374, 14.731], [6.974, 6.5, 16.482], [8.846, 0.681, 18.158], [2.852, 1.177, 14.887], [4.672, 4.121, 16.346], [1.314, 7.514, 17.706], [9.338, 7.153, 17.72], [7.807, 8.605, 14.933], [9.046, 4.145, 18.119], [5.324, 7.659, 14.715], [3.048, 9.258, 16.26], [0.89, 5.068, 16.971], [3.949, 6.082, 14.046], [7.615, 5.157, 11.668], [7.018, 7.686, 18.812], [3.687, 2.553, 11.984], [9.878, 3.877, 16.296], [10.582, 6.64, 16.346], [9.404, 5.37, 15.522], [7.988, 3.386, 11.742]]}, "run_times": ["melt and quench of 2 cells with the learned potential PET-MAD, 64 runs (168 atoms): 2,931 to 5,860 s each on 4 vCPUs (AMD EPYC).", "r²SCAN relaxation, 128 runs (168 atoms): 215 to 11,271 s each on 16 vCPUs (AMD EPYC, Intel Xeon).", "HSE06 single point, 4 runs (168 atoms): 455 to 694 s each on 16 vCPUs (AMD EPYC)."]}